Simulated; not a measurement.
{"formula": "HfZrMoRh", "space_group": "P4mm", "property": "orbital make-up of the electronic states", "method": {"name": "r²SCAN, with Löwdin's projections of the states", "program": "our DFT code", "known_error": "In our tests on 61 crystals, our DFT code and VASP agreed within 0.05 eV on a centre and 1 point on a share nine times in ten, but another choice of orbitals often changes a share by 10 to 60% of itself, and typically moves a centre by 0.1 eV, or by 0.3 for an early metal's d and 0.7 for a metal's p."}, "notes": ["Our DFT code projects the states on free atoms' orbitals, made orthogonal by Löwdin's method, and our own script averages over energy, so counts and shares are approximate.", "A shell's centre is the mean energy of the middle 80% of its filled states, over all its element's atoms, and its marks are the means around their 10% and 90% points. Its count includes its share of the bonds, so a formally empty shell has one too.", "Energies are from the Fermi level, and states are counted down to −12 eV, or −17 for Hf 5d, Zr 4d and Mo 4d. A shell may have gaps between its marks, so its centre is a mean and needn't be a level. Weight in a distant band can pull a mark far out, and the centre too.", "Densities of states are of both spins, and are converged to about 5%, except beside narrow peaks and in dips. Those at the Fermi level are averaged over about 0.1 eV, so beside a steep edge they take in its tail.", "The rest of the states lies in shells that aren't named, such as most elements' outer s, or in no orbital, as between the atoms. Most metals' empty p shells aren't projected on, so their neighbours' counts and shares take in part of that weight.", "These states are calculated without spin–orbit coupling, which would split Hf 5d."], "values": {"filled_shells": {"Hf 5d": {"electrons_per_atom": 2.9, "centre_eV": -2.2, "lower_mark_eV": -4.1, "upper_mark_eV": -0.5}, "Zr 4d": {"electrons_per_atom": 3.0, "centre_eV": -2.09, "lower_mark_eV": -3.9, "upper_mark_eV": -0.4}, "Mo 4d": {"electrons_per_atom": 5.4, "centre_eV": -1.55, "lower_mark_eV": -3.3, "upper_mark_eV": -0.4}, "Rh 4d": {"electrons_per_atom": 8.3, "centre_eV": -2.89, "lower_mark_eV": -4.1, "upper_mark_eV": -1.3}}, "states_at_the_fermi_level_per_eV_per_atom": 0.81, "mean_states_per_eV_per_atom_in_ranges_from_the_fermi_level": {"−1.5 to 0 eV": 1.15, "−0.3 to 0 eV": 0.85, "0 to 0.3 eV": 0.69, "0 to 1.5 eV": 0.62}, "shares_at_the_fermi_level_percent": {"Mo 4d": 40, "Rh 4d": 17, "Zr 4d": 16, "Hf 5d": 15, "the rest": 13}, "states_at_the_fermi_level_per_eV_per_atom_of_its_element": {"Hf 5d": 0.47, "Zr 4d": 0.51, "Mo 4d": 1.28, "Rh 4d": 0.56}}, "structure": {"cell": {"a": 3.29, "c": 6.593}, "sites": [["Hf", "1a", 0, 0, 0], ["Zr", "1a", 0, 0, 0.4984], ["Mo", "1b", 0.5, 0.5, 0.2484], ["Rh", "1b", 0.5, 0.5, 0.7528]], "relaxed_in": "r²SCAN", "starting_structure": "a calculated one from the Alexandria database"}, "ground_state": {"method": "r²SCAN", "program": "our DFT code", "energy_above_hull_meV_per_atom": 37, "magnetic_order": "none"}, "notes_on_the_results": {"notes": ["Within 1.5 eV of the Fermi level the density of states, per eV and atom and averaged over about 0.1 eV, is highest (1.40) at −0.70 eV. Within 1.5 eV of the Fermi level it is lowest (0.35) at +0.55 eV."]}, "run_times": {"this_property": ["Our DFT code, r²SCAN single point with density of states (4 atoms, 726 k-points, 4,000-point k-mesh for the density of states): 79 s on 4 vCPUs (Intel Xeon)."]}}